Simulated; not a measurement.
{"formula": "CaPtGeSi2", "space_group": "I4mm", "property": "Bader charges", "method": {"name": "r²SCAN, with Bader's analysis of the density", "program": "our DFT code", "known_error": "In our tests on over 100 crystals, our DFT code's and VASP's mean charges of an element differed by 0.01 e in the median, and by about 0.3 e at most, in perchlorates, where our DFT code's match a calculation with all the electrons."}, "notes": ["A Bader charge is not an oxidation state: in a salt it's usually smaller, and in an alloy it also counts how the atoms share the space.", "Our own script averages the atoms' charges, and gives any maximum of the density on a bond between two like atoms of a non-metal or metalloid to those atoms.", "Electrons between the atoms, as in an electride, count as an atom's unless the density has a maximum there.", "The values leave out spin–orbit coupling."], "structure": {"cell": {"a": 4.285, "c": 9.996}, "sites": [["Ca", "2a", 0, 0, 0], ["Pt", "2a", 0, 0, 0.3488], ["Ge", "2a", 0, 0, 0.5962], ["Si", "4b", 0, 0.5, 0.2416]], "relaxed_in": "r²SCAN", "starting_structure": "a calculated one from the Open Quantum Materials Database"}, "values": {"mean_charges_e": {"Ca": 1.43, "Pt": -1.97, "Ge": -0.45, "Si": 0.5}, "mean_basin_volumes_Å3": {"Ca": 13.6, "Pt": 26.8, "Ge": 20.4, "Si": 15.5}}, "ground_state": {"method": "r²SCAN", "program": "our DFT code", "energy_above_hull_meV_per_atom": 56, "magnetic_order": "none"}, "run_times": {"this_property": ["Our DFT code, r²SCAN single point with Bader charges (5 atoms, 972 k-points): 13 s on 4 vCPUs (AMD EPYC)."]}}